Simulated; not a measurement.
{"formula": "SrCa2Zn2Si2", "space_group": "R-3m", "property": "relaxed structure and formation energy", "method": {"name": "r²SCAN+rVV10", "program": "dft", "known_error": "On layered crystals in our tests, it missed measured formation enthalpies by 0.08 eV per atom and volumes by 1.9% on average. Its competing phases and elements may have used any of our builds. Put on one zero, their energies agreed within 0.13 meV per atom in nine of ten, but about one magnetic run in fifty ended in another state."}, "notes": ["A learned potential took the relaxation's first steps, and DFT finished it. No distortion of lower symmetry was looked for, except any that an order of spins or orbitals brings, so the crystal may be unstable against one.", "The hull is built from a list of measured and predicted phases of these elements, in the same method. Most of those were relaxed by a learned potential and then loosely by DFT, which in a few left the potential's cell as it was.", "Our list of phases has no other structure of this formula, so none was compared."], "caution": "Some of these results are doubtful; see the notes after them.", "structure": {"cell": {"a": 4.193, "c": 35.89}, "sites": [["Sr", "3a", 0, 0, 0], ["Ca", "6c", 0, 0, 0.119], ["Zn", "6c", 0, 0, 0.3978], ["Si", "6c", 0, 0, 0.27]], "relaxed_in": "r²SCAN+rVV10", "before_relaxation": {"source": "a calculated one from the Alexandria database", "space_group": "R-3m", "cell": {"a": 4.228, "c": 36.023}, "sites": [["Sr", "3a", 0, 0, 0], ["Ca", "6c", 0, 0, 0.1195], ["Zn", "6c", 0, 0, 0.3981], ["Si", "6c", 0, 0, 0.2696]]}}, "values": {"formation_energy_eV_per_atom": -0.445, "energy_above_hull_meV_per_atom": 61, "cohesive_energy_eV_per_atom": 3.21, "band_gap_eV": 0.0, "states_at_fermi_level_per_eV_per_atom": 0.29, "unenhanced_sommerfeld_coefficient_mJ_per_K2_per_mol_of_atoms": 0.68, "density_g_per_cm3": 3.23, "volume_Å3_per_atom": 26.02, "magnetic_order": "none", "dimensions_of_bonding": 2, "is_polar": false, "nearest_neighbours_Å": {"Zn–Si": 2.42, "Ca–Zn": 3.11, "Sr–Si": 3.32}, "neighbours": {"Sr": "6 Si at 3.32 Å and 6 Zn at 3.35 Å", "Ca": "3 Zn at 3.11 Å and 3 Si at 3.14 Å", "Zn": "3 Si at 2.42 Å, 3 Ca at 3.11 Å and 3 Sr at 3.35 Å", "Si": "3 Zn at 2.42 Å, 3 Ca at 3.14 Å and 3 Sr at 3.32 Å"}, "lowest_mixture_of_other_formulas": [{"formula": "CaZnSi", "space_group": "P6_3/mmc", "share_of_atoms": 0.429, "formation_energy_eV_per_atom": -0.531, "structure_is_from": "the Materials Project"}, {"formula": "SrCaSi", "space_group": "Pnma", "share_of_atoms": 0.286, "formation_energy_eV_per_atom": -0.561, "structure_is_from": "the Materials Project"}, {"formula": "CaZn2", "space_group": "Imma", "share_of_atoms": 0.143, "formation_energy_eV_per_atom": -0.307, "structure_is_from": "the Materials Project"}, {"formula": "SrZnSi", "space_group": "P6_3/mmc", "share_of_atoms": 0.143, "formation_energy_eV_per_atom": -0.522, "structure_is_from": "the Materials Project"}], "energy_above_that_mixture_meV_per_atom": 61}, "notes_on_the_results": {"notes": ["The states at the Fermi level are averaged over about 0.1 eV. Its bands overlap so little that this average may be what gives it most of them, so they and the Sommerfeld coefficient are only rough.", "The strongest bonds, judged by their lengths, form layers, and the shortest contact between those is Ca–Ca at 4.19 Å.", "The formation energy is relative to fcc Sr (ferromagnetic in r²SCAN+rVV10, unlike the real metal; the moments lower that metal by about 8 meV per Sr atom), fcc Ca, hcp Zn and diamond Si.", "No moments survive from a start with parallel spins.", "It has no gap, as the valence and conduction bands overlap, by at least 0.20 eV."]}, "run_times": {"relaxation_and_ground_state": ["The learned potential PET-MAD, first guess at the structure, which DFT may not use (7 atoms): 11 s on 4 vCPUs (AMD EPYC).", "r²SCAN+rVV10 single point, 3 runs (7 atoms): from 6 s (196 k-points, light settings) to 16 s (64 k-points, spin-polarised) on 4 vCPUs (AMD EPYC), summing to 34 s.", "r²SCAN+rVV10 relaxation, 2 runs (7 atoms): 9 s (196 k-points, 7 steps) and 11 s (675 k-points, 4 steps) on 16 vCPUs (AMD EPYC).", "r²SCAN+rVV10 single point with band energies, 2 runs (7 atoms, 338 k-points): 10 s (bands at 144 k-points) and 12 s (bands at 440 k-points) on 16 vCPUs (AMD EPYC).", "r²SCAN+rVV10 single point with band energies, 2 runs (7 atoms, 338 k-points): 10 s (bands at 12 k-points) and 11 s (bands at 36 k-points) on 4 vCPUs (AMD EPYC).", "Together these used 16 vCPU-minutes."]}}